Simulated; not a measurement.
{"formula": "FrAuPo", "space_group": "Pmma", "property": "refractive index and optical absorption", "method": {"name": "r²SCAN+rVV10 by independent particles, moved to HSE06's gap, without excitons, local fields, phonons or spin–orbit coupling", "program": "dft", "known_error": "In our tests on 54 crystals with direct gaps over 1.2 eV, it missed the refractive index measured below the gap by 3% on average, while Abbe numbers were about a quarter too high, and absorption near the edge was often only half the measured."}, "notes": ["If p, d or f levels of Au and Po form a band edge, spin–orbit coupling mixes them, which can brighten a weak or forbidden transition, though not one that parity forbids, and can shrink the spread between polarisations.", "The onsets share the error of HSE06's gap. We have no test against measurement on compounds of Po or At, and in our tests on 56 of Tl, Pb or Bi, HSE06 without spin–orbit coupling missed the measured gap by 0.5 eV on average, and was usually too wide.", "Coordinates of k are in the reciprocal axes of the conventional cell.", "The remaining notes are on the crystal's structure and ground state.", "Nearly all the compounds of Fr and Po from which the hull is built are copies of like elements' compounds, so a missing competing phase is likelier than usual.", "The ground state's two gaps alone don't show whether spin–orbit coupling has inverted the bands.", "Without spin–orbit coupling, the gap in r²SCAN+rVV10 of a compound of Pb, Bi or Po can be far wider than the real one, as it is in PbTe and Bi₂Te₃.", "With spin–orbit coupling a gap in r²SCAN+rVV10 is usually too narrow, unless the bands are inverted, so it needn't be nearer the real one than the gap without."], "caution": "Some of these results are doubtful; see the notes after them.", "structure": {"cell": {"a": 6.091, "b": 5.607, "c": 7.328}, "sites": [["Fr", "2e", 0.25, 0, 0.2695], ["Au", "2b", 0, 0.5, 0], ["Po", "2f", 0.25, 0.5, 0.6938]], "relaxed_in": "r²SCAN+rVV10", "starting_structure": "a guess, made by putting other elements into another crystal's structure, with its cell estimated from like compounds, by learned potentials and a fit to DFT's volumes"}, "values": {"refractive_index_at_long_wavelengths": 2.65, "electronic_permittivity": 7.12, "refractive_index_at_589_nm": 3.25, "refractive_index_at_589_nm_by_polarisation": {"along a": 3.82, "along b": 2.36, "along c": 3.57}, "birefringence_at_long_wavelengths": 0.696, "birefringence_at_589_nm": 1.454, "abbe_number": null, "onset_of_direct_absorption_at_1_per_μm_eV": 1.96, "onset_above_band_gap_eV": 0.41, "onset_of_direct_absorption_at_10_per_μm_eV": 2.44, "direct_absorption_at_589_nm_per_μm": 3.9, "efficiency_of_an_ideal_solar_cell_0.5_μm_thick_by_direct_absorption_percent": 18.1}, "ground_state": {"method": "r²SCAN+rVV10", "program": "dft", "energy_above_hull_meV_per_atom": 0, "magnetic_order": "none"}, "notes_on_the_results": {"notes": ["Every transition is moved up by 0.32 eV, which makes the least direct gap 1.58 eV, as in HSE06. The band gap in HSE06 is 1.55 eV, and without phonons nothing is absorbed between the two.", "The transition across r²SCAN+rVV10's least direct gap, at a point near k = (0, 0, 0.08), is forbidden or nearly so: its Kane energy 2|p|²/m is under 0.01 eV. The first transition at that point whose mean Kane energy is 1 eV or more lies 0.48 eV higher.", "Direct absorption that is under 1 per μm, but can still matter in a thick piece, begins at the least direct gap of 1.58 eV.", "Some polarisation reaches 1 per μm at 1.93 eV, and at 2.50 eV all of them do, a spread of 0.57 eV. By axis, it is first reached at 1.93 eV along a, 2.50 eV along b and 2.41 eV along c.", "Up to 9 eV, the mean ε₂, smoothed by 0.1 eV, has a peak of 12 at 3.0 eV.", "Light of 589 nm lies above the direct gap, so the index there is the real part of a complex one, which we haven't tested and which can change fast with the wavelength. The mean index rises by 0.4871 from 656 to 486 nm, for an Abbe number of 4.6, which doesn't count, since the crystal absorbs at or near those wavelengths.", "The mean indices, the absorption, its onsets and the efficiency are from n and k averaged over the three principal polarisations, whose permittivities are the eigenvalues of the complex tensor. The electronic permittivity is the mean of those eigenvalues in the static limit, and so needn't be the mean index squared. At 589 nm the three polarisations have indices of 2.36, 3.57 and 3.82, and coefficients 4πk/λ of 0.22, 0.15 and 11 per μm. Where the polarisations differ much, a real film or powder can be far from their mean, depending on its grains' size and orientation.", "Sunlight (AM1.5G) offers 27.3 mA/cm² above the band gap of 1.55 eV, of which a film 500 nm thick on a mirror, with no reflection at its front, absorbs 15.9. With only the radiative loss of a perfect absorber with that gap, a film's efficiency would be 18.1%.", "Spin–orbit coupling, which is left out, narrows the least direct gap by 0.29 eV, and may move the onsets by as much. The absorption at 589 nm could then be much stronger. A solar cell's efficiency could be far from this one."]}, "run_times": {"this_property": ["HSE06 single point with band energies (6 atoms, 64 k-points, bands at 3 k-points): 27 s on 32 vCPUs (Intel Xeon).", "r²SCAN+rVV10 single point with independent-particle optics, 2 runs (6 atoms, 72 k-points): 27 s (1 k-point for the optics, 12 empty bands) and 4.4 min (42 empty bands, k·p interpolation between the k-points) on 4 vCPUs (Intel Xeon).", "Together these used 34 vCPU-minutes."]}}